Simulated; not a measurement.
{"material": "amorphous C₅₈H₃₇Si₅ at 2.459 g/cm³", "nominal_atomic_percent": {"C": 58.0, "H": 37.0, "Si": 5.0}, "how_its_cells_were_made": "Learned potentials (NEPs) cooled 6 melts of about 135 atoms (starting temperature 4000 K) at 8.8 to 35 K/ps, at the stated density. Of several coolings of each, the amorphous one of lowest energy was annealed by the learned potential PET-MAD. The amorphous ones were 6 from NEP89. VASP, in r²SCAN+rVV10 without spin, then relaxed each glass's atoms at 0 K. Springs hindered gas molecules from forming while it was hot. The density is an input. So fast a quench leaves far more dangling bonds than a real film has, and the composition may really crystallise or unmix.", "cell": "Number 6 of 6. One cell's values scatter about the glass's.", "atoms_in_the_cell": {"C": 78, "H": 50, "Si": 7}, "structure": {"method": "A learned potential's quench, last relaxed in r²SCAN+rVV10 by our DFT code.", "cubic_cell_side_angstrom": 9.281, "positions_angstrom": {"C": [[4.8, 4.62, 5.92], [6.84, 8.18, 3.96], [7.08, 0.01, 6.48], [6.77, 1.18, 2.85], [9.14, 1.73, 2.97], [8.72, 7.37, 0.39], [1.88, 4.32, 8.26], [4.24, 8.16, 1.34], [5.63, 3.93, 1.8], [4.42, 3.9, 8.22], [1.93, 8.57, 8.99], [2.25, 2.62, 3.21], [7.99, 8.13, 6.13], [4.37, 5.08, 9.2], [5.52, 4.09, 7.14], [7.48, 3.19, 5.73], [3.99, 9.25, 4.3], [7.76, 7.22, 1.49], [3.13, 0.69, 7.48], [7.48, 7.38, 4.94], [0.76, 8.92, 8.32], [3.58, 6.34, 4.09], [2.74, 7.26, 3.18], [3.03, 3.69, 2.54], [3.59, 5.29, 6.48], [1.62, 1.44, 1.23], [8.84, 8.57, 8.94], [1.97, 7.65, 0.85], [6.85, 0.33, 4.05], [7.38, 4.42, 4.84], [2.42, 4.81, 2.11], [3.11, 4.1, 7.4], [6.44, 2.96, 6.79], [8.05, 1.26, 2.03], [0.64, 6.91, 4.36], [0.01, 6.2, 9.1], [0.7, 3.52, 6.09], [1.4, 6.62, 3.16], [6.36, 2.22, 5.48], [5.38, 5.21, 1.05], [0.75, 0.71, 7.33], [8.04, 6.22, 2.7], [4.52, 3.53, 2.77], [5.38, 0.31, 9.07], [6.99, 2.72, 9.25], [5.74, 7.57, 3.31], [4.59, 8.22, 5.2], [4.61, 2.65, 9.04], [8.91, 1.45, 7.04], [8.85, 2.51, 5.94], [2.02, 0.95, 6.77], [8.1, 2.23, 0.86], [1.35, 5.91, 5.34], [0.27, 0.57, 3.79], [3.09, 9.23, 8.68], [5.72, 2.82, 0.78], [3.08, 7.61, 1.75], [8.74, 5.07, 0.66], [6.75, 0.84, 5.3], [6.64, 8.11, 1.27], [7.64, 0.94, 7.58], [0.58, 4.04, 7.49], [7.73, 0.02, 8.73], [6.58, 8.99, 0.15], [5.25, 1.5, 8.21], [1.08, 2.33, 2.3], [0.63, 4.63, 5.07], [8.55, 5.23, 5.1], [6.65, 2.02, 7.93], [4.23, 9.0, 0.19], [8.49, 6.49, 4.24], [5.48, 7.98, 2.03], [1.14, 5.47, 2.47], [2.82, 6.13, 5.43], [2.72, 8.66, 3.8], [4.4, 1.23, 7.03], [4.88, 6.98, 4.38], [9.0, 5.16, 2.15]], "H": [[3.7, 5.39, 3.63], [5.95, 0.79, 2.26], [8.32, 0.26, 1.72], [8.96, 1.98, 0.25], [2.86, 1.74, 3.32], [3.45, 4.87, 0.42], [1.63, 3.0, 5.95], [9.04, 1.98, 5.03], [1.92, 3.66, 9.12], [9.01, 8.48, 6.01], [4.65, 2.47, 3.0], [5.02, 5.95, 1.75], [3.93, 8.08, 6.04], [3.68, 2.35, 0.22], [1.99, 2.92, 4.23], [4.88, 0.53, 6.37], [6.51, 2.18, 3.17], [6.21, 8.85, 6.98], [1.03, 7.61, 1.38], [5.64, 2.58, 4.77], [0.79, 3.27, 1.87], [2.27, 0.03, 3.07], [4.7, 4.04, 3.71], [4.24, 2.11, 6.44], [1.05, 0.52, 1.22], [3.12, 5.57, 1.83], [5.63, 1.9, 1.32], [1.11, 0.81, 4.41], [4.64, 0.28, 3.49], [0.49, 9.03, 3.12], [8.03, 7.47, 7.01], [9.02, 4.12, 0.26], [1.58, 1.85, 0.23], [2.97, 3.23, 6.78], [0.05, 3.27, 8.04], [1.01, 6.25, 6.36], [8.77, 0.22, 4.44], [0.74, 7.91, 4.72], [3.74, 0.88, 4.84], [2.1, 8.64, 4.68], [8.7, 2.54, 3.56], [4.63, 7.71, 7.75], [2.65, 1.17, 1.42], [0.87, 4.24, 4.09], [7.29, 3.71, 8.93], [2.13, 1.47, 5.83], [4.44, 3.81, 5.28], [2.76, 7.13, 5.87], [8.37, 3.13, 1.38], [5.51, 8.52, 5.63]], "Si": [[1.83, 6.16, 8.81], [8.67, 5.46, 7.2], [6.99, 5.82, 0.38], [3.95, 6.44, 7.92], [6.46, 5.71, 7.52], [6.08, 5.86, 5.29], [7.31, 4.45, 2.93]]}}, "density": {"method": "It's an input.", "g_per_cm3": 2.46}, "pressure": {"method": "The static pressure at that density, in r²SCAN+rVV10 by our DFT code.", "known_error": "It was within 1.5 GPa of VASP's in 19 films. It depends on the quench, and isn't a prediction of a deposited film's stress.", "caution": "Some of these results are doubtful; see the notes after them.", "gpa": 20.6, "notes_on_the_results": {"caution": ["At this density the quenched network is strongly compressed, so the values below aren't those of a film that is free of stress."]}}, "thermal_conductivity": {"method": "Calculated by the harmonic theory of Allen and Feldman, in r²SCAN+rVV10 without spin, by our plane-wave PAW DFT code. That relaxed the cell's atoms again at its volume, to 0.003 eV/Å, and found its force constants by perturbation theory, at 500 eV and the k-point (¼, ¼, ¼). They were interpolated to 4×4×4 wavevectors. The long-ranged forces of the Born charges are left out in this cell, and the levels there are smeared by 0.05 eV. A mode's diffusivity sums its couplings to the others by the heat flux, and we gave that sum's delta function a Gaussian's standard deviation of 2.6 meV, which is four spacings of the lower half of the modes. The modes have Bose–Einstein statistics, and the structure is frozen at every temperature. Anharmonicity, the long free paths of sound waves, any electrons' heat and a film's interfaces are left out.", "known_error": "It failed its check, and can read far too low. For 17 films of silicon nitride, silicon and carbon at room temperature, it gave a median 0.7 of the measured value, and 0.4 to 1.0 for eight in ten. It told them apart no better than one constant does. Hydrogenated silicon came out at a third of the measured value, and a bulk diamond-like carbon at under a tenth. Three carbon films read 0.8 to 1.5 at room temperature, and 0.4 to 0.9 at 100 K.", "cautions": ["Some of these results are doubtful; see the notes after them."], "at_300_k_w_per_m_k": 1.35, "along_x_y_and_z_at_300_k_w_per_m_k": [1.77, 1.08, 1.2], "by_temperature_w_per_m_k": {"100 K": 0.401, "150 K": 0.686, "200 K": 0.944, "250 K": 1.17, "300 K": 1.35, "400 K": 1.64, "500 K": 1.83, "600 K": 1.96}, "notes_on_the_results": {"cautions": ["In this cell, halving or doubling the Gaussian changes the value at 100 K by 27%.", "Its response to a field was very uneven, or off by over 10% by the program's estimate, so it was run again without the field."]}}, "run_times": ["r²SCAN+rVV10 relaxation, perturbation theory with a field and Allen–Feldman sums in our DFT code (135 atoms): 566 s on 16 vCPUs (AMD EPYC).", "r²SCAN+rVV10 relaxation, perturbation theory and Allen–Feldman sums in our DFT code (135 atoms): 417 s on 16 vCPUs (AMD EPYC)."]}